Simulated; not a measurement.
{"formula": "Sb2O2(CO3)", "space_group": "Cm", "property": "orbital make-up of the electronic states", "method": {"name": "r²SCAN+rVV10, with Löwdin's projections of the states", "program": "our DFT code", "known_error": "In our tests on 61 crystals, our DFT code and VASP agreed within 0.05 eV on a centre and 1 point on a share nine times in ten, but another choice of orbitals often changes a share by 10 to 60% of itself, and typically moves a centre by 0.1 eV, or by 0.3 for an early metal's d and 0.7 for a metal's p."}, "notes": ["Our DFT code projects the states on free atoms' orbitals, made orthogonal by Löwdin's method, and our own script averages over energy, so counts and shares are approximate.", "A shell's centre is the mean energy of the middle 80% of its filled states, over all its element's atoms, and its marks are the means around their 10% and 90% points. Its count includes its share of the bonds, so a formally empty shell has one too.", "What a shell has below the lowest energy that is counted, as in the 2s bands of N, O and F, is left out, so its count can be short.", "Energies are from the valence-band top, and states are counted down to −12 eV, or −17 for Sb 5s. A shell may have gaps between its marks, so its centre is a mean and needn't be a level. Weight in a distant band can pull a mark far out, and the centre too.", "The shares of the highest filled and the lowest empty state are means over any states that are degenerate with them. Those within 0.3 eV can differ, since a flatter band nearby can outweigh that state.", "The rest of the states lies in shells that aren't named, such as most elements' outer s, or in no orbital, as between the atoms.", "These states are calculated without spin–orbit coupling, which would split Sb 5p.", "The remaining notes are on the crystal's structure and ground state.", "The gap in r²SCAN+rVV10 is typically 20 to 30% too narrow, by our tests."], "structure": {"cell": {"a": 5.548, "b": 12.503, "c": 4.148, "beta": 128.42}, "sites": [["Sb", "4b", 0, 0.1573, 0], ["C", "2a", 0.4412, 0, 0.759], ["O", "2a", 0.7044, 0, 0.0999], ["O", "4b", 0.3082, 0.0911, 0.5891], ["O", "4b", 0.3671, 0.2503, 0.2397]], "relaxed_in": "r²SCAN+rVV10", "starting_structure": "a calculated one from the Alexandria database"}, "values": {"filled_shells": {"Sb 5s": {"electrons_per_atom": 1.6, "centre_eV": -5.77, "lower_mark_eV": -10.3, "upper_mark_eV": -0.6}, "Sb 5p": {"electrons_per_atom": 1.5, "centre_eV": -3.66, "lower_mark_eV": -7.5, "upper_mark_eV": -0.7}, "C 2p": {"electrons_per_atom": 1.4, "centre_eV": -6.66, "lower_mark_eV": -8.8, "upper_mark_eV": -4.9}, "O 2p": {"electrons_per_atom": 4.9, "centre_eV": -3.42, "lower_mark_eV": -8.0, "upper_mark_eV": -0.9}}, "shares_within_0.3_eV_of_the_valence_band_top_percent": {"O 2p": 65, "Sb 5s": 20, "Sb 5p": 13, "the rest": 2}, "shares_within_0.3_eV_of_the_conduction_band_bottom_percent": {"Sb 5p": 70, "O 2p": 13, "C 2p": 3, "Sb 5s": 1, "the rest": 12}, "shares_of_the_highest_filled_state_percent": {"O 2p": 65, "Sb 5s": 21, "Sb 5p": 12, "the rest": 2}, "shares_of_the_lowest_empty_state_percent": {"Sb 5p": 72, "O 2p": 11, "C 2p": 3, "Sb 5s": 1, "the rest": 13}}, "ground_state": {"method": "r²SCAN+rVV10", "program": "our DFT code", "energy_above_hull_meV_per_atom": 57, "magnetic_order": "none"}, "run_times": {"this_property": ["Our DFT code, r²SCAN+rVV10 single point with density of states (8 atoms, 7×7×7 k-mesh, 14×14×14 k-mesh for the density of states): 34 s on 16 vCPUs (AMD EPYC)."]}}